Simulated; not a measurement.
{"formula": "Ca2MnAs2", "space_group": "Cmc2_1", "property": "magnetocrystalline anisotropy and orbital moments", "method": {"name": "r²SCAN with spin–orbit coupling, in the projected form, by second variation, without the spins' canting", "program": "dft", "known_error": "On insulators with first-row d³ or high-spin d⁵ ions in our tests, it missed the measured anisotropy by up to 0.35 meV per magnetic atom. On eight of those in the DFT code, second variation missed by up to 0.13 meV, which was half of that crystal's measured value, and gave the wrong sign for one with a tiny anisotropy. r²SCAN has no unique form for spins that can tilt. On 60 random magnets with small cells, in the DFT code but with older PAW data and coarser k-meshes, the spin–orbit part in its multicollinear form, which we trust less, differed from the projected form's by a median of 21%, and had the other sign for 6."}, "notes": ["The anisotropy is for 0 K, and includes the dipolar energy. We haven't tested the orbital moments against measurements.", "The remaining notes are on the crystal's structure and ground state.", "r²SCAN can choose the wrong magnetic order, or give one to a crystal that really has none."], "caution": "The crystal's structure or ground state is in some doubt; see the notes after the results.", "structure": {"cell": {"a": 4.225, "b": 15.911, "c": 7.267}, "sites": [["Ca", "4a", 0, 0.0343, 0], ["Ca", "4a", 0, 0.2038, 0.3388], ["Mn", "4a", 0, 0.4058, 0.1506], ["As", "4a", 0, 0.1717, 0.7393], ["As", "4a", 0, 0.4387, 0.7953]], "relaxed_in": "r²SCAN", "starting_structure": "a calculated one from the Alexandria database"}, "values": {"anisotropy_constant_MJ_per_m3": 0.066, "anisotropy_energy_meV_per_magnetic_atom": 0.05, "easy_axis": "c", "hard_axis": "[1 0.01 0]", "direction_is_clear_of_the_known_error": false, "orbital_moments_μB": {"spins along c": {"Mn": 0.017}, "spins along [−0.08 1 0]": {"Mn": 0.016}}}, "ground_state": {"method": "r²SCAN", "program": "dft", "energy_above_hull_meV_per_atom": 0, "magnetic_order": "antiferromagnetic"}, "notes_on_the_results": {"notes": ["In the calculated order, spins are opposed in all of the Mn–Mn pairs at 4.22 Å and in all at 4.71 Å. The real crystal's pattern can be another.", "Spin–orbit coupling is added to the collinear state by second variation. In r²SCAN the spin moments within atomic spheres are Mn ±4.04 μB. Without spin–orbit coupling, and on a rough k-mesh, the gap is about 1.4 eV.", "The easiest direction comes out as c. Spins along [−0.08 1 0] cost 0.050 meV per magnetic atom more, and along [1 0.01 0], the hardest, 0.180. The barrier between the first two is K = 0.066 MJ/m³. In our tests on insulators semilocal functionals have missed by as much as this K, so which direction is easiest is in some doubt. The order has less symmetry than the crystal, and this is for the domain whose spins are reversed by the shortest step along [1 −1 0] and kept by that along [110].", "In meV per magnetic atom, the energy along [−0.08 1 0] less that along c is made of +0.052 from spin–orbit coupling in second variation and −0.001 from the dipolar fields between the atoms (without a sample's shape). Half the change in each element's spin–orbit energy is Ca +0.002, Mn +0.024, As +0.025. That splits what two elements cause together equally between them, and would add up to the first part if second order were exact.", "Orbital moments are means over a site's atoms, projected on orthogonalised (Löwdin) atomic orbitals, in second variation, and positive where parallel to the atom's spin.", "The dipolar part is summed over the spin density of the run without spin–orbit coupling. It leaves out each atom's field on itself, taking an atom to be all the points that lie nearest to it.", "In its projected form, r²SCAN sees the spin density only along the direction that is being tested, so a tilt of the spins away from that direction has no exchange field. Symmetry lets the spins cant when they lie along some of these directions. The projected form leaves out the energy of that canting, which can exceed the whole anisotropy, and reverse its sign. Second variation in the multicollinear form, which includes canting but can also give an ion a false anisotropy, above all one of spin ½, would make the whole energy along [−0.08 1 0] less that along c +0.055 meV per magnetic atom, in place of +0.050.", "The finest k-mesh has 192 points, with a smearing of 0.05 eV. The directions are compared by their free energies at that smearing. The PAW data and the cutoff, of 528 eV, are the defaults of the DFT code.", "The remaining notes are on the crystal's structure and ground state.", "Without a U, the gap in r²SCAN of a compound with moments on an open d shell can be several times too narrow."]}, "run_times": {"this_property": ["r²SCAN single point (20 atoms, 24 k-points, spin-polarised): 36 s on 8 vCPUs (Intel Xeon).", "NumPy and SciPy, dipolar sum over the spin density: 22 s on 8 vCPUs (Intel Xeon).", "r²SCAN single point with force-theorem magnetic anisotropy, continued from the converged state, 3 runs (20 atoms, 24 k-points, spin-polarised): from 93 s to 6.6 min (192-point k-mesh for the non-self-consistent bands) on 8 vCPUs (Intel Xeon), summing to 14 min.", "Together these used 2.0 vCPU-hours."]}}